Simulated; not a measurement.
{"formula": "ScW2Al4", "space_group": "I4/mmm", "property": "plasma frequency and Fermi velocity", "method": {"name": "r²SCAN", "program": "The DFT code and BoltzTraP2 26.3.1", "known_error": "In our tests on 28 metals, its plasma frequencies missed the measured ones by 13% in the median and were mostly too high, most of all in the magnets Fe and FeSn, at 1.7 and 2.6 times the measured."}, "notes": ["BoltzTraP2 interpolated the bands from 3349 irreducible k-points. The sums over the Fermi surface are at 300 K, without spin–orbit coupling. The plasma frequency is Drude's, unscreened. All electrons are taken to have one mean free path λ, which isn't calculated. Correlations that make electrons heavier are left out."], "values": {"plasma_frequency_eV": 3.91, "rms_fermi_velocity_1e5_m_per_s": 4.91, "resistivity_times_mean_free_path_1e-16_ohm_m2": 16.6, "lowest_plasma_frequency_eV": 3.22, "highest_plasma_frequency_eV": 4.21, "resistivity_times_mean_free_path_along_best_axis_1e-16_ohm_m2": 14.0, "resistivity_times_mean_free_path_along_worst_axis_1e-16_ohm_m2": 26.7}, "structure": {"cell": {"a": 6.604, "c": 5.289}, "sites": [["Sc", "2a", 0, 0, 0], ["W", "4d", 0, 0.5, 0.25], ["Al", "8h", 0.304, 0.304, 0]], "relaxed_in": "r²SCAN", "starting_structure": "a calculated one, made by putting other elements into a structure from the Materials Project or the Crystallography Open Database and relaxing it with the learned potential PET-OMat"}, "ground_state": {"method": "r²SCAN", "program": "dft", "energy_above_hull_meV_per_atom": 18, "magnetic_order": "none"}, "notes_on_the_results": {"notes": ["The plasma frequency is 4.21 eV in the ab plane and 3.22 along c, with a root mean square of 3.91. On their own k-mesh, these sums have 0.40 states per eV and atom at the Fermi level.", "The resistivity times λ is 14.0 × 10⁻¹⁶ Ω m² in the ab plane and 26.7 along c, with a harmonic mean of 16.6."]}, "run_times": {"this_property": ["r²SCAN single point with band energies, 2 runs (7 atoms, 360 k-points): 8 s (bands at 75 k-points) and 11 s (bands at 196 k-points) on 4 vCPUs (AMD EPYC).", "r²SCAN single point with band energies, 8 runs (7 atoms, 360 k-points): from 7 s (bands at 434 k-points) to 15 s (bands at 1,674 k-points) on 16 vCPUs (AMD EPYC), summing to 81 s.", "BoltzTraP2, band interpolation and Boltzmann transport, 4 runs (7 atoms, 5 bands): from 5 s (75 irreducible k-points) to 12 s (1,183 irreducible k-points) on 4 vCPUs (AMD EPYC), summing to 29 s.", "BoltzTraP2, band interpolation and Boltzmann transport (7 atoms, 5 bands, 3,349 irreducible k-points): 53 s on 32 vCPUs (AMD EPYC).", "Together these used 53 vCPU-minutes."]}}